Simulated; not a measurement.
{"formula": "LiPF6", "space_group": "R-3", "property": "refractive index and optical absorption", "method": {"name": "r²SCAN by independent particles, moved to HSE06's gap, without excitons, local fields, phonons or spin–orbit coupling", "program": "dft", "known_error": "In our tests on 54 crystals with direct gaps over 1.2 eV, it missed the refractive index measured below the gap by 3% on average, while Abbe numbers were about a quarter too high, and absorption near the edge was often only half the measured."}, "notes": ["The onsets rest on HSE06's gap, which is too narrow in such halides, and leave out excitons, which lower a real edge and so take back part of that error. In our tests on five, that gap lay from 1.5 eV under the measured edge of absorption to 0.3 above it.", "The remaining notes are on the crystal's structure and ground state.", "The gap of a halide in r²SCAN is typically 25 to 35% too narrow, by our tests."], "values": {"refractive_index_at_long_wavelengths": 1.37, "electronic_permittivity": 1.88, "refractive_index_at_589_nm": 1.37, "birefringence_at_long_wavelengths": 0.0, "birefringence_at_589_nm": 0.001, "abbe_number": 160, "onset_of_direct_absorption_at_1_per_μm_eV": 11.43, "onset_above_band_gap_eV": 0.64, "onset_of_direct_absorption_at_10_per_μm_eV": 11.71, "direct_absorption_at_589_nm_per_μm": 0, "efficiency_of_an_ideal_solar_cell_0.5_μm_thick_by_direct_absorption_percent": 0.0}, "structure": {"cell": {"a": 4.843, "c": 12.631}, "sites": [["Li", "3a", 0, 0, 0], ["P", "3b", 0, 0, 0.5], ["F", "18f", 0.0418, 0.4189, 0.2405]], "relaxed_in": "r²SCAN", "starting_structure": "a calculated one from the Materials Project"}, "ground_state": {"method": "r²SCAN", "program": "dft", "energy_above_hull_meV_per_atom": 0, "magnetic_order": "none"}, "notes_on_the_results": {"notes": ["Every transition is moved up by 1.55 eV, which makes the least direct gap 10.79 eV, as in HSE06. That is also its band gap.", "The transition across r²SCAN's least direct gap, at Γ, is forbidden or nearly so: its Kane energy 2|p|²/m is under 0.01 eV. The first transition at that point whose mean Kane energy is 1 eV or more lies 0.67 eV higher.", "Direct absorption that is under 1 per μm, but can still matter in a thick piece, begins at the least direct gap of 10.79 eV.", "The polarisations' onsets lie close together: their spread, from where one reaches 1 per μm to where all do, is 0.01 eV.", "Up to 18 eV, the mean ε₂, smoothed, has peaks of 1.0 at 13.1 eV and 2.5 at 17.8 eV."]}, "run_times": {"this_property": ["HSE06 single point with band energies (8 atoms, 4×4×4 k-mesh, bands at 1 k-point): 8 s on 16 vCPUs (AMD EPYC).", "r²SCAN single point with independent-particle optics, 2 runs (8 atoms, 6×6×6 k-mesh): 6 s (1 k-point for the optics, 19 empty bands) and 2.2 min (27 empty bands) on 4 vCPUs (AMD EPYC).", "Together these used 11 vCPU-minutes."]}}